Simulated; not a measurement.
{"formula": "GaGeSb", "space_group": "P-3m1", "property": "lattice thermal conductivity", "of": {"temperature_K": 600}, "method": {"name": "the phonons' Boltzmann equation with three-phonon, four-phonon and isotope scattering but none by electrons, and wave-like tunnelling between branches, on forces from r²SCAN+rVV10", "program": "The DFT code, phono3py 4.13 and FourPhonon 1.3, with our own scripts for the force constants", "known_error": "In our test of r²SCAN near 300 K on 44 crystals that are bonded in three dimensions, it lay typically 13% above single crystals' measured values and 50% above polycrystals', and one in ten was off by a factor of 2. None of those was a metal or a magnet, or held hydrogen."}, "notes": ["The crystal is taken as perfectly ordered, and any mixing of its elements on one kind of site, as in a solid solution, would usually lower the conductivity, and greatly if their masses differ widely.", "The conductivity is a mean over directions, for the perfect lattice as it is at 0 K, whether or not that survives to this temperature.", "The force constants were fitted to the forces in 124 randomly displaced supercells, without the long-range forces of Born charges, which need a gap.", "The strongest bonds set the cubic forces' share, which says little of a loosely held atom.", "The carriers' medians are weighted by the heat that each mode carries, and that of the free path needn't be the product of the other two. These medians follow whichever modes still carry the heat, so more scattering can raise them.", "Branches are counted from the lowest at each wavevector.", "The phonons' mesh has 2,023 wavevectors, and a listed mode's share of the heat is that of all its equivalent wavevectors together. The modes nearest Γ also stand for the longer waves that the mesh misses, so their shares, and those of the lowest frequencies, depend on the mesh. The four-phonon rates are sampled at random, so the lifetime and share of a mode that is scattered mostly that way can be far off.", "Tunnelling between branches is in the conductivity, and is left out of the shares of the heat and of the medians.", "The grains' walls are taken to scatter every phonon. The values by axis within one grain have the bulk crystal's tunnelling.", "The heat capacity and the diffusivity too are the vibrations' alone.", "The supercells' electrons are smeared by 0.2 eV, which weakens any anomaly that comes from the Fermi surface.", "Wavevectors q are in the reciprocal axes of the conventional cell.", "The values leave out spin–orbit coupling."], "caution": "Some of these results are doubtful; see the notes after them.", "values": {"conductivity_W_per_m_K": 11, "conductivity_by_axis_W_per_m_K": {"a": 11, "b": 11, "c": 9.5}, "isotopically_pure_conductivity_W_per_m_K": 11, "conductivity_in_100_nm_grains_W_per_m_K": 5.5, "conductivity_by_axis_within_one_100_nm_grain_W_per_m_K": {"a": 6.1, "b": 6.1, "c": 4.2}, "frequency_below_which_heat_is_carried_in_100_nm_grains_cm-1": {"50%": 63, "90%": 120}, "percent_of_heat_by_the_lowest_three_branches_in_100_nm_grains": 46, "lattice_thermal_diffusivity_mm2_per_s": 7.0, "isochoric_heat_capacity_MJ_per_m3_K": 1.53, "heat_carriers": {"median_free_path_nm": 95, "median_speed_km_per_s": 2.4, "median_lifetime_ps": 38, "percent_of_heat_capacity_that_carries_half_the_heat": 1.3}, "frequency_below_which_heat_is_carried_cm-1": {"50%": 43, "90%": 96}, "percent_of_heat_by_frequency_cm-1": {"0 to 20": 18, "20 to 40": 29, "40 to 60": 20, "60 to 80": 15, "80 to 100": 8, "100 to 120": 4, "120 to 140": 2, "over 140": 3}, "percent_of_heat_by_branch": {"1": 26, "2": 23, "3": 17, "4": 5, "5": 6, "6": 6, "7 to 18": 18}, "modes_that_carry_the_most_heat": [{"branch": 1, "at": "q = (1/17, 0, 0)", "equivalent_wavevectors": 6, "frequency_cm-1": 12, "speed_km_per_s": 2.4, "lifetime_ps": 540, "percent_of_heat": 4.3}, {"branch": 3, "at": "q = (1/17, 0, 0)", "equivalent_wavevectors": 6, "frequency_cm-1": 24, "speed_km_per_s": 4.4, "lifetime_ps": 150, "percent_of_heat": 4.2}, {"branch": 2, "at": "q = (1/17, 0, 0)", "equivalent_wavevectors": 6, "frequency_cm-1": 13, "speed_km_per_s": 2.5, "lifetime_ps": 350, "percent_of_heat": 2.9}, {"branch": 3, "at": "q = (1/17, 0, 1/7)", "equivalent_wavevectors": 6, "frequency_cm-1": 29, "speed_km_per_s": 4.1, "lifetime_ps": 120, "percent_of_heat": 2.3}, {"branch": 1, "at": "q = (0, 1/17, 1/7)", "equivalent_wavevectors": 6, "frequency_cm-1": 14, "speed_km_per_s": 2.0, "lifetime_ps": 420, "percent_of_heat": 2.0}, {"branch": 3, "at": "q = (0, 1/17, 1/7)", "equivalent_wavevectors": 6, "frequency_cm-1": 32, "speed_km_per_s": 4.3, "lifetime_ps": 84, "percent_of_heat": 1.8}, {"branch": 2, "at": "q = (0, 1/17, 1/7)", "equivalent_wavevectors": 6, "frequency_cm-1": 18, "speed_km_per_s": 2.7, "lifetime_ps": 220, "percent_of_heat": 1.8}, {"branch": 3, "at": "q = (0, 0, 1/7)", "equivalent_wavevectors": 2, "frequency_cm-1": 21, "speed_km_per_s": 4.7, "lifetime_ps": 190, "percent_of_heat": 1.8}], "heat_capacity_weighted_anharmonic_linewidth_percent_of_frequency": 1.5, "cubic_forces_at_classical_thermal_displacements_percent_of_harmonic": 24, "four_phonon_percent_of_heat_carrying_phonons_scattering": 22, "tunnelling_percent_of_conductivity": 1}, "structure": {"cell": {"a": 4.217, "c": 10.378}, "sites": [["Ga", "2c", 0, 0, 0.1177], ["Ge", "2d", "1/3", "2/3", 0.465], ["Sb", "2d", "1/3", "2/3", 0.2107]], "relaxed_in": "r²SCAN+rVV10", "starting_structure": "a calculated one from the Alexandria database"}, "ground_state": {"method": "r²SCAN+rVV10", "program": "dft", "energy_above_hull_meV_per_atom": 83, "magnetic_order": "none"}, "notes_on_the_results": {"notes": ["In r²SCAN+rVV10 the crystal has no gap, or one of under 0.1 eV. Heat that electrons carry, which is most of a good metal's, is left out, and so is their scattering of phonons. In our test, InAs, InSb and black phosphorus, whose calculated gaps are under 0.1 eV, came within 13% of their measured conductivities. Cu, TiC and θ-TaN came within 15% of the lattice's part in published calculations that have that scattering, but W was 4 times as high. Al was about 2 to 3.5 times as high as published even without it. TiN, HfN, TaC and NbC, which were checked for their high values, were 4 to 9 times as high as published lattice parts.", "The conductivity would be 33% higher without four-phonon scattering, and 2% lower in the relaxation-time approximation.", "Our own correction for the longest sound waves, which phono3py's mesh samples poorly, gives 11% of the conductivity.", "By the fitted force constants, the lowest optical mode at Γ is 43 cm⁻¹, moving the atoms mostly perpendicular to c, with 63% of its kinetic energy on Sb and 37% on Ga; and the lowest mode of the waves that double the cell, at A, is 31 cm⁻¹, moving the atoms mostly perpendicular to c, with 61% of its kinetic energy on Sb and 38% on Ga. Under 40 cm⁻¹ the fit can be off by tens of cm⁻¹, and can hide a weak instability.", "A separate calculation of its harmonic spectrum, by frozen waves, found no imaginary mode at its own wavevectors."]}, "run_times": {"this_property": ["Drawing of randomly displaced supercells: 1 s on 4 vCPUs (AMD EPYC).", "r²SCAN+rVV10 single point, 128 runs: from 12 s (24 atoms, 3×3×3 k-mesh) to 61 s (30 atoms, 64 k-points) on 16 vCPUs (AMD EPYC), summing to 45 min.", "phono3py and FourPhonon, phonon Boltzmann transport with three-phonon scattering and randomly sampled four-phonon processes, after a fit of force constants to given forces (6 atoms, 2,023 three-phonon q-points): 2.6 min on 16 vCPUs (AMD EPYC).", "Together these used 13 vCPU-hours."]}}